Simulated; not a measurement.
{"formula": "LiCdTeI", "space_group": "R3m", "property": "spin–orbit splittings at the band edges", "method": {"name": "r²SCAN with spin–orbit coupling", "program": "dft", "known_error": "In our tests on 11 semiconductors with no atom heavier than tellurium, r²SCAN's split-off energies were typically 5% under the measured ones (in Carrier and Wei, arXiv:cond-mat/0403409), while its gaps are usually too narrow, and its spin splittings have had only one test against measurement (Sakano et al., arXiv:1205.3005)."}, "notes": ["The bands, and so the gap, were made self-consistent with spin–orbit coupling, with no atom moved.", "Coordinates of k are in the reciprocal axes of the conventional cell.", "The remaining notes are on the crystal's structure and ground state.", "The gap in r²SCAN+rVV10 is typically 20 to 30% too narrow, by our tests.", "With spin–orbit coupling a gap in r²SCAN+rVV10 is usually too narrow, so it needn't be nearer the real one than the gap without."], "caution": "Some of these results are doubtful; see the notes after them.", "values": {"r²SCAN_gap_without_the_coupling_eV": 1.94, "r²SCAN_gap_with_the_coupling_eV": 1.69, "valence_top_at": "Γ", "conduction_bottom_at": "near k = (0, 0.01, 0.01)", "valence_spin_splitting_meV": 0, "valence_spin_splitting_coefficient_α_eV_Å": "under 0.05", "conduction_spin_splitting_meV": 8, "conduction_spin_splitting_coefficient_α_eV_Å": 0.5}, "structure": {"cell": {"a": 4.589, "c": 22.259}, "sites": [["Li", "3a", 0, 0, 0], ["Cd", "3a", 0, 0, 0.4948], ["Te", "3a", 0, 0, 0.1233], ["I", "3a", 0, 0, 0.6276]], "relaxed_in": "r²SCAN+rVV10", "starting_structure": "a calculated one from the Alexandria database"}, "ground_state": {"method": "r²SCAN+rVV10", "program": "dft", "energy_above_hull_meV_per_atom": 52, "magnetic_order": "none"}, "notes_on_the_results": {"notes": ["Without the coupling, the valence edge at Γ has three levels within 511 meV. With it, the second pair of levels there lies 310 meV lower than the first, and the third 974 meV lower. The closest fit to one threefold level has a split-off energy of 684 meV. That doesn't count as a value, since levels so far apart may be unrelated, and fit by chance.", "Without the coupling, the conduction edge isn't a threefold level that lies clear of the other bands, so it gets no split-off energy.", "Spins at the valence edge: the band's two branches lie within 1 meV of each other. Near Γ they have no splitting that is linear in k, or one with a coefficient under 0.05 eV Å.", "Spins at the conduction edge: the band's two branches lie 8.3 meV apart. The edge lies 0.009 Å⁻¹ from Γ, where time reversal makes them meet, and 2.0 meV lower than the band there. Near Γ they part by 2αk, with a linear coefficient α of 0.50 eV Å across [0 0 1] and next to nothing along it. The spins circle round the point at right angles to k, in Rashba's pattern. Their component along any one axis makes up at most 50% of their squared length, with each direction of k weighted by its splitting squared. Rashba's pattern makes up 100% of the spins' squared length, with the same weights."]}, "run_times": {"this_property": ["r²SCAN single point, 2 runs (4 atoms): 7 s (64 k-points) and 12 s (256 k-points) on 4 vCPUs (Intel Xeon).", "r²SCAN single point with band energies, 2 runs (4 atoms, 64 k-points): 7 s (bands at 3 k-points) and 13 s (bands at 68 k-points) on 4 vCPUs (Intel Xeon).", "r²SCAN+SOC single point with band energies (4 atoms, 64 k-points, with a search for the band edges over many further k-points): 14 s on 16 vCPUs (Intel Xeon).", "Together these used 6.3 vCPU-minutes."]}}